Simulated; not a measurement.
{"material": "amorphous SiO₂/largely crystalline HfO₂ with an oxide layer of 50% Ca and 50% Pb", "family": "dipole layers between amorphous silica and largely crystalline hafnia", "design": {"dopant": "Ca", "codopant": "Pb", "share": 50}, "added_cations_1e14_per_cm2": {"Ca": 3.63, "Pb": 3.63}, "method": "Learned potentials made this structure. NEP89 quenched the two films, and PET-MAD relaxed them, and then, with every mass set to 25 u, melted the middle of the stack at 5000 K, held it at 3200 K for 4.5 ps, cooled it to 1400 K in 9 ps and then to 100 K, and relaxed it. r²SCAN at 500 eV (PAW, Γ point, dipole correction) then relaxed it for up to 12 steps, towards 0.12 eV/Å. Atoms tagged 0 stayed where the potentials put them, and those tagged 2 moved as one body. The undoped stacks' and crystalline oxides' values were calculated beforehand in the DFT code, with the same PAW files. A threshold shift is the vacuum step of a blank, which is the same stack with a layer of HfO₂, less this stack's.", "check_against_measurements": "This method missed its check: for six elements, differences between mean shifts were 0.32 V off, where 0.25 was allowed and predicting no change gives 0.44. That supports a large change's direction, and not its size. The other quantities are unchecked. No measured shift was compared for Ca. No measured shift was compared for Pb.", "limits": "There is no silicon channel, gate metal or fixed charge, and the layer was put at the interface by hand. The potentials have no explicit long-range electrostatics. PET-MAD's energies favour large dipoles more than r²SCAN's do, so it probably exaggerates differences between layers. The slab's free faces can set its gap. The melt's height is fixed by an assumed volume for each oxide, which the added thickness mostly repeats.", "note": "This is one small glass. Its step scatters from glass to glass by 0.6 to 1.2 V, depending on the layer, so only the mean of many is a prediction. A state's shares are as the DFT code divides it among the atoms, and another division would give other shares.", "zero_of_the_shifts": "The blank only adds HfO₂ to HfO₂, which should shift nothing, yet its vacuum step lies 0.26 ± 0.05 V from that of the stack with no layer, for an unknown cause. So the zero of these shifts is unsure by about that much, and those from the blank were mostly more negative than the measured ones.", "threshold_shift_of_all_cells_V": {"mean": -0.841, "standard_error": 0.073, "cells": 128, "mean_from_the_stack_with_no_layer": -0.576}, "r2SCAN": {"vacuum_step_hafnia_less_silica_eV": -0.353, "slab_gap_eV": 3.923, "highest_filled_state_shares": {"O": 0.94, "Si": 0.0, "Hf": 0.04, "Ca": 0.01, "Pb": 0.01}, "lowest_empty_state_shares": {"O": 0.49, "Si": 0.12, "Hf": 0.02, "Ca": 0.01, "Pb": 0.36}, "threshold_shift_V": -1.291, "largest_force_left_eV_per_angstrom": 0.211, "dopants": {"Ca": {"effective_coordination_number": 5.2, "oxygen_bond_angstrom": 2.319, "share_of_its_oxygens_on_Si": 0.32, "share_of_its_oxygens_on_Hf": 0.79}, "Pb": {"effective_coordination_number": 2.97, "oxygen_bond_angstrom": 2.311, "share_of_its_oxygens_on_Si": 0.57, "share_of_its_oxygens_on_Hf": 0.57}}, "Si_O_Si_bridges": 42, "oxygens_on_one_Si": 12, "O_O_bonds": 0}, "structure_from_the_learned_potentials": {"cell_angstrom": [10.5, 10.5, 29.0], "elements": "O Si Si O O Si Si O O Si O O Si O O O O O Si O O O O O O O O O Si O O Si O O O Si Si O O O Si O O O Si O O Si O O Si Si Si O Si O O O O Si O O Si Si Si O Si Si O O O O O O Hf O Hf Hf O O O O Hf Hf O Hf O O O O O O Hf Hf O O Hf Hf O O Hf O O Hf Hf O O O O Hf Hf O O Hf O O Hf O O O O O Hf O O Hf O Hf O Hf O O O O Hf O O O Hf O O O O Hf O Ca O Ca O O O Pb Ca Ca Pb O Pb Pb O O", "tags": "0111010000010110100011110101010100000000111101111010001110010101110110011122112221212211122212112211221222211112112111221212121112222212112211211111111111111111", "positions_angstrom": [[0.079, 10.281, 7.671], [8.252, 5.152, 10.359], [6.47, 9.443, 9.614], [1.359, 3.664, 9.818], [1.404, 2.57, 7.467], [6.151, 3.998, 8.804], [5.028, 10.358, 7.035], [2.867, 2.865, 5.357], [10.083, 4.404, 7.691], [9.795, 4.608, 6.079], [2.537, 8.238, 8.439], [9.224, 3.848, 10.206], [1.362, 2.436, 5.846], [0.109, 7.661, 12.307], [3.612, 2.657, 14.876], [9.0, 10.304, 5.512], [1.576, 6.823, 10.272], [5.268, 10.115, 8.614], [1.043, 3.939, 8.267], [8.203, 4.44, 5.728], [8.121, 9.497, 9.272], [8.303, 8.876, 12.016], [9.731, 1.135, 9.887], [10.441, 8.777, 10.0], [4.459, 1.349, 6.732], [2.858, 0.634, 13.311], [0.972, 0.906, 5.455], [6.268, 10.211, 11.07], [0.024, 10.211, 6.033], [0.658, 5.131, 11.963], [4.045, 9.175, 6.502], [0.466, 2.543, 16.389], [6.815, 3.069, 7.511], [0.403, 8.743, 5.512], [2.076, 5.134, 7.872], [9.358, 0.05, 8.723], [3.682, 5.298, 8.094], [0.218, 3.483, 5.319], [10.279, 6.094, 5.629], [7.656, 1.917, 5.392], [6.801, 9.541, 12.526], [1.18, 1.569, 15.291], [7.302, 5.144, 9.042], [2.702, 3.545, 12.117], [0.621, 7.326, 6.252], [4.769, 5.012, 9.324], [1.547, 3.572, 16.998], [6.695, 3.129, 11.6], [5.533, 2.844, 12.655], [2.228, 7.192, 6.042], [2.752, 1.216, 14.818], [4.264, 2.882, 6.203], [7.805, 0.562, 6.257], [8.265, 0.832, 7.802], [9.392, 2.356, 10.901], [6.151, 2.937, 10.044], [6.083, 7.902, 9.766], [6.435, 10.212, 6.253], [4.238, 3.925, 7.46], [1.308, 6.622, 11.899], [4.31, 6.599, 7.34], [8.893, 6.612, 10.61], [3.308, 7.849, 7.05], [1.236, 3.72, 11.45], [1.074, 7.868, 9.131], [8.02, 2.171, 11.744], [7.058, 3.302, 5.94], [9.44, 8.057, 11.214], [2.664, 6.757, 12.734], [5.545, 3.432, 5.323], [0.199, 7.421, 7.837], [7.252, 4.723, 11.632], [7.181, 0.301, 19.556], [1.678, 4.984, 14.749], [4.38, 3.702, 22.156], [0.498, 3.704, 23.63], [6.11, 8.927, 19.481], [0.994, 5.628, 16.499], [5.796, 5.456, 21.673], [3.266, 5.451, 21.868], [2.94, 0.2, 23.678], [10.138, 7.22, 19.83], [7.044, 1.95, 23.256], [8.142, 3.734, 17.206], [8.517, 5.452, 21.868], [7.045, 8.95, 23.256], [10.038, 7.061, 16.32], [2.374, 8.523, 18.801], [7.715, 8.934, 17.912], [8.189, 7.2, 23.68], [5.749, 3.704, 23.628], [5.793, 1.954, 21.67], [0.607, 5.174, 19.624], [1.795, 8.949, 23.257], [9.83, 3.622, 20.082], [9.799, 0.298, 19.993], [1.795, 5.45, 23.258], [4.381, 7.202, 22.157], [7.497, 5.785, 17.416], [7.272, 7.117, 19.648], [1.794, 1.951, 23.256], [0.499, 0.204, 23.629], [7.731, 1.659, 17.189], [9.632, 3.701, 22.156], [9.631, 7.203, 22.156], [0.498, 7.206, 23.632], [0.544, 1.955, 21.672], [6.871, 3.779, 15.697], [10.234, 9.256, 17.872], [8.808, 7.182, 18.136], [6.068, 5.419, 19.458], [3.267, 8.95, 21.868], [2.017, 5.828, 18.292], [3.298, 4.427, 13.93], [8.19, 0.2, 23.678], [3.328, 0.074, 15.798], [8.654, 0.217, 18.214], [7.126, 3.652, 19.034], [2.939, 7.198, 23.68], [3.266, 1.953, 21.867], [4.787, 3.734, 20.065], [8.516, 8.952, 21.868], [3.642, 7.206, 18.051], [2.941, 3.7, 23.681], [9.916, 5.196, 17.996], [9.63, 0.202, 22.155], [4.969, 8.715, 17.826], [5.89, 1.962, 19.498], [4.752, 0.12, 20.035], [4.38, 0.202, 22.155], [5.748, 0.206, 23.629], [0.546, 5.456, 21.673], [8.517, 1.952, 21.866], [5.748, 7.205, 23.631], [0.795, 9.229, 19.603], [0.545, 8.955, 21.672], [4.815, 5.55, 17.911], [10.397, 1.652, 17.69], [7.045, 5.45, 23.257], [5.795, 8.954, 21.673], [4.647, 7.189, 19.979], [4.805, 1.92, 17.896], [8.191, 3.7, 23.68], [0.673, 2.041, 19.624], [5.776, 8.294, 12.892], [3.849, 7.983, 14.301], [4.616, 5.764, 14.523], [6.098, 1.666, 15.224], [6.776, 0.094, 13.709], [0.209, 2.521, 11.843], [1.884, 3.585, 19.732], [0.741, 8.896, 15.83], [3.566, 0.036, 18.067], [3.493, 3.739, 18.136], [3.94, 1.443, 11.604], [2.449, 7.313, 16.206], [6.799, 5.858, 15.066], [5.182, 6.711, 11.307], [9.736, 3.468, 15.912], [1.851, 0.463, 19.493]]}, "structure_after_r2SCAN": {"cell_angstrom": [10.5, 10.5, 29.0], "elements": "O Si Si O O Si Si O O Si O O Si O O O O O Si O O O O O O O O O Si O O Si O O O Si Si O O O Si O O O Si O O Si O O Si Si Si O Si O O O O Si O O Si Si Si O Si Si O O O O O O Hf O Hf Hf O O O O Hf Hf O Hf O O O O O O Hf Hf O O Hf Hf O O Hf O O Hf Hf O O O O Hf Hf O O Hf O O Hf O O O O O Hf O O Hf O Hf O Hf O O O O Hf O O O Hf O O O O Hf O Ca O Ca O O O Pb Ca Ca Pb O Pb Pb O O", "tags": "0111010000010110100011110101010100000000111101111010001110010101110110011122112221212211122212112211221222211112112111221212121112222212112211211111111111111111", "positions_angstrom": [[0.079, 10.281, 7.671], [8.309, 5.057, 10.356], [6.514, 9.357, 9.554], [1.395, 3.629, 9.796], [1.404, 2.57, 7.467], [6.175, 3.984, 8.797], [5.028, 10.358, 7.035], [2.867, 2.865, 5.357], [10.083, 4.404, 7.691], [9.795, 4.608, 6.079], [2.537, 8.238, 8.439], [9.293, 3.771, 10.195], [1.362, 2.436, 5.846], [0.233, 7.461, 12.308], [4.166, 1.857, 14.783], [9.0, 10.304, 5.512], [1.644, 6.695, 10.202], [5.268, 10.115, 8.614], [1.043, 3.939, 8.267], [8.203, 4.44, 5.728], [8.156, 9.457, 9.204], [8.482, 8.778, 11.915], [9.81, 1.08, 9.89], [10.534, 8.672, 10.034], [4.459, 1.349, 6.732], [3.376, 0.163, 12.874], [0.972, 0.906, 5.455], [6.343, 10.062, 11.051], [0.024, 10.211, 6.033], [1.064, 5.02, 12.033], [4.045, 9.175, 6.502], [0.976, 1.734, 15.983], [6.815, 3.069, 7.511], [0.403, 8.743, 5.512], [2.076, 5.134, 7.872], [9.358, 0.05, 8.723], [3.682, 5.298, 8.094], [0.218, 3.483, 5.319], [10.279, 6.094, 5.629], [7.656, 1.917, 5.392], [6.992, 9.33, 12.453], [1.714, 0.784, 14.89], [7.344, 5.099, 9.054], [2.949, 3.171, 11.881], [0.621, 7.326, 6.252], [4.802, 4.98, 9.303], [2.019, 2.757, 16.664], [6.781, 3.006, 11.522], [5.562, 2.63, 12.47], [2.228, 7.192, 6.042], [3.282, 0.47, 14.455], [4.264, 2.882, 6.203], [7.805, 0.562, 6.257], [8.265, 0.832, 7.802], [9.501, 2.301, 10.916], [6.215, 2.861, 9.977], [6.089, 7.833, 9.638], [6.435, 10.212, 6.253], [4.238, 3.925, 7.46], [1.536, 6.562, 11.86], [4.31, 6.599, 7.34], [9.002, 6.483, 10.601], [3.308, 7.849, 7.05], [1.452, 3.579, 11.438], [1.112, 7.79, 9.128], [8.104, 2.074, 11.709], [7.058, 3.302, 5.94], [9.599, 7.895, 11.215], [2.858, 7.021, 12.602], [5.545, 3.432, 5.323], [0.199, 7.421, 7.837], [7.307, 4.596, 11.615], [7.835, -0.555, 19.206], [2.301, 4.192, 14.403], [5.049, 2.862, 21.673], [1.167, 2.865, 23.147], [6.713, 8.122, 19.007], [1.56, 4.882, 16.067], [6.464, 4.617, 21.19], [3.934, 4.612, 21.385], [3.609, -0.639, 23.195], [10.779, 6.396, 19.384], [7.712, 1.112, 22.773], [8.762, 3.035, 16.862], [9.186, 4.613, 21.385], [7.713, 8.111, 22.773], [10.532, 6.228, 15.821], [3.049, 7.65, 18.529], [8.285, 8.155, 17.454], [8.858, 6.361, 23.197], [6.418, 2.865, 23.145], [6.462, 1.115, 21.188], [1.237, 4.325, 19.161], [2.464, 8.11, 22.774], [10.466, 2.778, 19.574], [10.447, -0.53, 19.535], [2.463, 4.611, 22.775], [5.05, 6.363, 21.674], [8.056, 5.024, 17.131], [7.918, 6.365, 19.254], [2.463, 1.112, 22.773], [1.167, -0.635, 23.146], [8.204, 0.96, 17.04], [10.3, 2.862, 21.673], [10.299, 6.364, 21.673], [1.167, 6.367, 23.149], [1.212, 1.116, 21.189], [7.416, 3.125, 15.407], [10.799, 8.368, 17.443], [9.419, 6.423, 17.751], [6.696, 4.645, 18.988], [3.936, 8.111, 21.385], [2.644, 4.975, 17.848], [3.974, 3.562, 13.675], [8.859, -0.639, 23.196], [3.809, -0.808, 15.296], [9.248, -0.588, 17.824], [7.789, 2.911, 18.695], [3.608, 6.359, 23.198], [3.935, 1.114, 21.384], [5.431, 2.893, 19.564], [9.185, 8.113, 21.385], [4.232, 6.362, 17.632], [3.609, 2.862, 23.198], [10.484, 4.43, 17.558], [10.299, -0.637, 21.672], [5.555, 7.858, 17.294], [6.597, 1.165, 18.999], [5.393, -0.726, 19.527], [5.048, -0.637, 21.672], [6.417, -0.633, 23.146], [1.214, 4.617, 21.19], [9.185, 1.114, 21.383], [6.416, 6.366, 23.148], [1.417, 8.387, 19.138], [1.214, 8.116, 21.189], [5.422, 4.72, 17.411], [10.914, 0.792, 17.24], [7.714, 4.611, 22.774], [6.464, 8.116, 21.19], [5.296, 6.348, 19.491], [5.421, 1.08, 17.43], [8.859, 2.861, 23.197], [1.315, 1.22, 19.141], [6.057, 8.037, 12.8], [4.314, 7.614, 14.286], [5.048, 5.12, 14.13], [6.469, 1.072, 15.322], [7.082, -0.177, 13.656], [0.32, 2.478, 11.843], [2.529, 2.752, 19.323], [1.121, 8.093, 15.284], [4.176, -0.823, 17.61], [4.081, 2.907, 17.685], [4.113, 1.068, 11.09], [2.896, 6.597, 15.878], [7.198, 5.237, 14.874], [5.186, 6.639, 11.251], [10.234, 2.62, 15.489], [2.451, -0.367, 18.91]]}, "run_times": ["melt and quench of 2 cells with the learned potential PET-MAD, 64 runs (160 atoms): 2,418 to 5,605 s each on 4 vCPUs (AMD EPYC, Intel Xeon).", "r²SCAN relaxation, 128 runs (160 atoms): 101 to 1,026 s each on 16 vCPUs (AMD EPYC, Intel Xeon).", "HSE06 single point, 4 runs (160 atoms): 413 to 654 s each on 16 vCPUs (AMD EPYC)."]}